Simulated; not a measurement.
{"formula": "Ba3Cu3Sc4O12", "space_group": "I4/mcm", "property": "refractive index and optical absorption", "method": {"name": "r²SCAN by independent particles, moved to HSE06's gap, without excitons, local fields, phonons or spin–orbit coupling", "program": "dft", "known_error": "We have no test on magnets, and in our tests on 54 other crystals with direct gaps over 1.2 eV, it missed the refractive index measured below the gap by 3% on average."}, "notes": ["In a magnet one shift for all transitions is crude, and those within an ion's own shell, which colour many such crystals, are missing.", "The onsets share the error of HSE06's gap. In our tests on nine magnetic oxides of copper, HSE06's gap was always wider than the measured one, by 1.4 eV on average.", "The remaining notes are on the crystal's structure and ground state.", "r²SCAN can choose the wrong magnetic order, or give one to a crystal that really has none."], "caution": "The crystal's structure or ground state is in some doubt; see the notes after the results.", "values": {"refractive_index_at_long_wavelengths": 2.03, "electronic_permittivity": 4.13, "refractive_index_at_589_nm": 2.09, "birefringence_at_long_wavelengths": 0.007, "birefringence_at_589_nm": 0.004, "abbe_number": 24, "onset_of_direct_absorption_at_1_per_μm_eV": 3.84, "onset_above_band_gap_eV": 0.87, "onset_of_direct_absorption_at_10_per_μm_eV": 3.91, "direct_absorption_at_589_nm_per_μm": 0, "efficiency_of_an_ideal_solar_cell_0.5_μm_thick_by_direct_absorption_percent": 0.2}, "structure": {"cell": {"a": 11.912, "c": 8.38}, "sites": [["Ba", "4c", 0, 0, 0], ["Ba", "8h", 0.223, 0.723, 0], ["Cu", "4b", 0, 0.5, 0.25], ["Cu", "8h", 0.3957, 0.8957, 0], ["Sc", "16j", 0.2416, 0, 0.25], ["O", "16i", 0.1277, 0.1277, 0.25], ["O", "16k", 0.0018, 0.264, 0], ["O", "16l", 0.1155, 0.6155, 0.2695]], "relaxed_in": "r²SCAN", "starting_structure": "a calculated one from the Materials Project"}, "ground_state": {"method": "r²SCAN", "program": "dft", "energy_above_hull_meV_per_atom": 0, "magnetic_order": "ferromagnetic", "kind_of_order_is_decided_in_this_method": false}, "notes_on_the_results": {"notes": ["Every transition is moved up by 1.60 eV, which makes the least direct gap 3.69 eV, as in HSE06. The band gap in HSE06 is 2.97 eV, and without a phonon or the flip of a spin nothing is absorbed between the two.", "The transition across r²SCAN's least direct gap, at Γ, is forbidden or nearly so: its Kane energy 2|p|²/m is under 0.01 eV. The first transition at that point whose mean Kane energy is 1 eV or more lies 0.78 eV higher.", "The polarisations' onsets lie close together: their spread, from where one reaches 1 per μm to where all do, is 0.03 eV.", "Up to 11 eV, the mean ε₂, smoothed, has peaks of 2.3 at 4.4 eV, 5.2 at 8.0 eV and 5.6 at 9.6 eV.", "Sunlight (AM1.5G) offers 2.0 mA/cm² above the band gap of 2.97 eV, of which a film 500 nm thick on a mirror, with no reflection at its front, absorbs 0.1 by direct transitions. With only the radiative loss of a perfect absorber with that gap, a film's efficiency would be 0.2%.", "The remaining notes are on the crystal's structure and ground state.", "The magnetic order is undecided, since the lowest states are too close to rank with confidence.", "The gap depends on the order: in r²SCAN and on the same k-points, another state, with opposed spins and no net moment, has a gap that is 0.18 eV wider.", "Without a U, the gap in r²SCAN of a compound with moments on an open d shell can be several times too narrow."]}, "run_times": {"this_property": ["HSE06 single point with band energies (44 atoms, 3×3×3 k-mesh, bands at 4 k-points, spin-polarised): 2.2 min on 32 vCPUs (AMD EPYC).", "r²SCAN single point with independent-particle optics, 2 runs (44 atoms, 96 k-points, spin-polarised): 1.8 min (1 k-point for the optics, 132 empty bands) and 34 min (199 empty bands) on 16 vCPUs (AMD EPYC).", "Together these used 11 vCPU-hours."]}}